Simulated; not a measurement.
{"formula": "ZnInGaSe4", "space_group": "I-4", "property": "Raman spectrum", "method": {"name": "harmonic modes at Γ, from force constants by displacements in r²SCAN+rVV10, and Born charges and Raman tensors by perturbation theory in r²SCAN, with Placzek's formula for a powder's areas at 532 nm and 300 K, off resonance", "program": "The DFT code, with our own scripts for the modes, their symmetries and their areas", "known_error": "In our tests on 40 insulators, half of 110 measured Raman lines were met within 1.4%, and nine in ten within 7%; the line of largest area was the one that is measured strongest in 8 of 10 crystals (whose spectra we took from memory), and no efficiency was set against a measured one."}, "notes": ["Strongest means of largest area. Widths aren't calculated, and a narrow line may stand taller.", "Only a few kinds of bond are examined in naming a mode's motion, so it may also stretch others.", "Stability away from Γ wasn't calculated.", "The remaining notes are on the crystal's structure and ground state.", "The gap in r²SCAN+rVV10 is typically 20 to 30% too narrow, by our tests."], "caution": "Some of these results are doubtful; see the notes after them.", "values": {"lines_allowed_by_symmetry": 13, "strongest_line_cm-1": 142, "strongest_line_percent_of_area": 56, "strongest_line_efficiency_1e-9_per_cm_per_sr": 4100, "total_efficiency_1e-9_per_cm_per_sr": 7400, "lines": [{"frequency_cm-1": 72, "symmetry": "E", "area_percent_of_strongest": "<1", "kinetic_energy_and_motion": "Se 44%, In 28%, Zn 21%"}, {"frequency_cm-1": 88, "symmetry": "B", "area_percent_of_strongest": 1, "kinetic_energy_and_motion": "Zn 38%, Se 36%, Ga 23%"}, {"frequency_cm-1": 97, "symmetry": "E", "area_percent_of_strongest": 12, "kinetic_energy_and_motion": "Se 60%, Ga 22%"}, {"frequency_cm-1": 107, "symmetry": "B", "area_percent_of_strongest": 15, "kinetic_energy_and_motion": "Se 50%, In 45%"}, {"frequency_cm-1": 142, "symmetry": "A", "area_percent_of_strongest": 100, "kinetic_energy_and_motion": "Se 100%"}, {"frequency_cm-1": 184, "symmetry": "A", "area_percent_of_strongest": 27, "kinetic_energy_and_motion": "Se 100%"}, {"frequency_cm-1": 189, "symmetry": "E", "area_percent_of_strongest": 3, "kinetic_energy_and_motion": "Zn 56%, Se 40%; stretches Zn–Se"}, {"frequency_cm-1": 200, "symmetry": "A", "area_percent_of_strongest": 4, "kinetic_energy_and_motion": "Se 100%"}, {"frequency_cm-1": 209, "symmetry": "B", "area_percent_of_strongest": 12, "kinetic_energy_and_motion": "Se 62%, In 29%"}, {"frequency_cm-1": 213, "symmetry": "B", "area_percent_of_strongest": 2, "kinetic_energy_and_motion": "Se 58%, Zn 39%; stretches Zn–Se"}, {"frequency_cm-1": 214, "symmetry": "E", "area_percent_of_strongest": 1, "kinetic_energy_and_motion": "Se 59%, In 38%"}, {"frequency_cm-1": 234, "symmetry": "E", "area_percent_of_strongest": 2, "kinetic_energy_and_motion": "Ga 57%, Se 42%; stretches Ga–Se"}, {"frequency_cm-1": 252, "symmetry": "B", "area_percent_of_strongest": "<1", "kinetic_energy_and_motion": "Ga 59%, Se 37%; stretches Ga–Se"}], "optical_modes_by_where_symmetry_allows_them": {"Raman": "3A", "Raman and infrared": "5B + 5E"}, "mean_electronic_permittivity": 6.92}, "structure": {"cell": {"a": 5.556, "c": 11.401}, "sites": [["Zn", "2a", 0, 0, 0], ["In", "2c", 0, 0.5, 0.25], ["Ga", "2b", 0, 0, 0.5], ["Se", "8g", 0.2193, 0.2733, 0.6261]], "relaxed_in": "r²SCAN+rVV10", "starting_structure": "a calculated one, made by putting other elements into a structure from the Materials Project or the Crystallography Open Database and relaxing it with the learned potential PET-OMat"}, "ground_state": {"method": "r²SCAN+rVV10", "program": "dft", "energy_above_hull_meV_per_atom": 3, "magnetic_order": "none"}, "notes_on_the_results": {"notes": ["In the vibration at 142 cm⁻¹, with the largest move of an atom taken as 0.1 Å, the first-order changes of length include +0.03 Å for Ga–Se (2.42 Å long), +0.05 Å for Zn–Se (2.47 Å long) and +0.04 Å for In–Se (2.59 Å long).", "With a least direct gap of only 1.70 eV in r²SCAN+rVV10, the Raman strengths are rough, and in our test a gap of 1.2 eV gave ZnO the wrong strongest line. They grow fast as a gap narrows, so any error in the gap shows in them, and a laser of 2.33 eV that is near the real gap, or above it, gives other strengths, by resonance.", "Polar modes are given at their transverse frequencies, with only the Raman area that is scattered within about 15 cm⁻¹ of those. Their longitudinal and oblique waves scatter at other frequencies, up to 270 cm⁻¹, and are left out of the lines, the total and the shares."]}, "run_times": {"this_property": ["r²SCAN+rVV10 finite-difference Γ-point phonons with their ground state (7 atoms, 75 k-points): 38 s on 16 vCPUs (AMD EPYC).", "r²SCAN DFPT permittivity and Born charges with their ground state (7 atoms, 75 k-points, 6×6×6 k-mesh for the density and further k-points of its own for the field's response): 24 s on 16 vCPUs (AMD EPYC).", "r²SCAN DFPT Raman tensors and χ⁽²⁾ with their ground state (7 atoms, 4×4×4 k-mesh, 8×8×8 k-mesh for the density and further k-points of its own for the field's response): 7.1 min on 16 vCPUs (Intel Xeon).", "Together these used 2.2 vCPU-hours."]}}